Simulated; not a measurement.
{"formula": "KPdPaS3", "space_group": "Cmcm", "property": "band gap under pressure", "method": {"name": "r²SCAN, from cells of slightly less and more volume with the shape and atoms relaxed, at 0 K", "program": "dft", "known_error": "In our tests of r²SCAN on nine mostly stiff crystals without moments, the gap's dE/d ln V was on average 1.0 eV from the measured one and its dE/dP 7 meV per GPa, though a soft crystal's error per GPa can be many times that."}, "notes": ["The slopes leave out spin–orbit coupling, which can change them.", "The remaining notes are on the crystal's structure and ground state.", "Few compounds of Pa have been made, so a missing competing phase is likelier than usual.", "With spin–orbit coupling a gap in r²SCAN is usually too narrow, so it needn't be nearer the real one than the gap without."], "caution": "Some of these results are doubtful; see the notes after them.", "structure": {"cell": {"a": 4.014, "b": 13.942, "c": 10.185}, "sites": [["K", "4c", 0, 0.2563, 0.25], ["Pd", "4c", 0, 0.5377, 0.25], ["Pa", "4a", 0, 0, 0], ["S", "4c", 0, 0.9363, 0.25], ["S", "8f", 0, 0.3743, 0.5458]], "relaxed_in": "r²SCAN", "starting_structure": "a calculated one from the Alexandria database"}, "values": {"gap_slope_with_pressure_meV_per_GPa": 17.7, "gap_slope_with_log_volume_eV": -0.64, "least_direct_gap_slope_with_log_volume_eV": -0.59, "hydrostatic_bulk_modulus_GPa": 36.1}, "ground_state": {"method": "r²SCAN", "program": "dft", "energy_above_hull_meV_per_atom": 0, "band_gap_eV": 0.77, "band_gap_with_spin_orbit_eV": 0.57, "magnetic_order": "none"}, "notes_on_the_results": {"notes": ["With 2% less and more volume (steps of 0.02 in ln V), and the shape and atoms relaxed, the pressure changes by +0.76 and −0.69 GPa, which is a bulk modulus of 36.1 GPa. Each 1% of volume changes a by 0.17%, b by 0.69% and c by 0.14%.", "The r²SCAN gap changes by +13 meV when squeezed and by −13 meV when stretched, so dE/d ln V is −0.64 eV and dE/dP is 17.7 meV per GPa.", "The least direct gap changes by +12 meV when squeezed and by −12 meV when stretched, so its dE/d ln V is −0.59 eV and its dE/dP is 16.3 meV per GPa.", "A slope of under 1 eV in the volume is within the method's error, so even its sign is unsure.", "The remaining notes are on the crystal's structure and ground state.", "At its size, the gap in r²SCAN is typically 20 to 40% too narrow, by our tests, and can be under half the real one."]}, "run_times": {"this_property": ["r²SCAN relaxation in a fixed cell, 6 runs (12 atoms, 144 k-points): from 5 s (1 step) to 17 s (2 steps) on 16 vCPUs, summing to 86 s.", "r²SCAN single point with band energies, 3 runs (12 atoms, 96 k-points, bands at 31 k-points): 24 to 26 s each on 4 vCPUs (Intel Xeon), summing to 76 s.", "Together these used 28 vCPU-minutes."]}}